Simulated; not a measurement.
{"formula": "CdGa4P4S", "space_group": "R3m", "property": "point defect", "of": {"defect": "Cd vacancy"}, "method": {"name": "r²SCAN supercell at one k-point, searched from several starting structures in PBEsol, corrected for its size, and set against HSE06's band edges", "program": "VASP 6.6.1, with our DFT code for the band edges and the permittivity, and pydefect 0.10.1 for the correction", "known_error": "This sort of defect wasn't checked systematically, but donors' levels deeper than 0.1 eV were 0.4 eV from measured ones on average, and anion vacancies' 0.6 eV, and localised holes were up to 0.8 eV too deep; formation energies were 0.5 eV off for Schottky and Frenkel pairs, nearly all in halides, and a like calculation of neutral oxygen vacancies was 0.8 eV off."}, "notes": ["Charges from +2 to −2 were calculated, in a supercell of 70 atoms whose images lie 10.3 Å apart. There, at one mean-value k-point, away from Γ, VASP relaxed 22 defect structures with PBEsol, and then, with r²SCAN, the best at each charge that the defect held. A relaxation stops, often at its first step in the second functional, once it is predicted to gain under 4 meV more in the first or 8 meV in the second, and that gain is counted. One that runs out of steps may have up to 50 meV left. The size correction (after Kumagai and Oba) uses a static permittivity of 11.1 to 11.2 by axis.", "At a charge of 0 or above, the vacancy's holes can bond the anions around it in many ways. So further starting structures brought those anions together, or moved one towards the empty site. The most promising new structures, if any, were also relaxed in r²SCAN, and count where it finds them clearly lower. A still lower one isn't ruled out.", "Only the nearest neighbours are listed, so longer bonds may be left out.", "The remaining notes are on the crystal's structure and ground state.", "The gap in r²SCAN is typically 20 to 30% too narrow, by our tests."], "caution": "Some of these results are doubtful; see the notes after them.", "values": {"host_band_gap_eV": 2.36, "stable_charges": [0, -1, -2], "further_charges_may_be_stable": true, "transition_levels": [{"charges": "0/-1", "above_valence_band_eV": null, "below_conduction_band_eV": null}, {"charges": "-1/-2", "above_valence_band_eV": 0.8, "below_conduction_band_eV": 1.56, "kind": "hole localised at the defect"}], "formation_energy_with_fermi_level_at_valence_band_top_eV": {"0": null, "-1": 2.26, "-2": 3.05}, "formation_energy_with_fermi_level_in_mid_gap_eV": 0.69, "growth_for_these_energies": {"favours_the_defect": "most", "chemical_potentials_from_elements_at_0_K_eV": {"Cd": -0.89}, "in_equilibrium_with": ["the phases into which the crystal would decompose, in its place", "elemental P", "solid CdS from the Materials Project", "solid GaP from the Materials Project", "solid CdGa₂S₄ from the Materials Project"]}, "opposite_growth": {"chemical_potentials_from_elements_at_0_K_eV": {"Cd": 0.0}, "in_equilibrium_with": ["the phases into which the crystal would decompose, in its place", "elemental Cd"], "adds_to_formation_energy_eV": 0.89}, "unpaired_electrons": {"-1": 1, "-2": 0}, "capture_of_a_carrier": {"charge_before": -1, "captures": "electron", "zero_phonon_line_eV": 1.56, "relaxation_energy_eV": 0.41, "mean_phonon_energy_meV": 21, "huang_rhys_factor": 19.0, "classical_barrier_to_nonradiative_capture_eV": 0.82, "emission_peak_if_radiative_eV": 1.16, "emission_width_at_300_K_eV": 0.35}}, "structure": {"cell": {"a": 3.885, "c": 48.454}, "sites": [["Cd", "3a", 0, 0, 0], ["Ga", "3a", 0, 0, 0.1969], ["Ga", "3a", 0, 0, 0.4007], ["Ga", "3a", 0, 0, 0.5947], ["Ga", "3a", 0, 0, 0.7988], ["P", "3a", 0, 0, 0.0516], ["P", "3a", 0, 0, 0.2459], ["P", "3a", 0, 0, 0.4497], ["P", "3a", 0, 0, 0.8478], ["S", "3a", 0, 0, 0.6421]], "relaxed_in": "r²SCAN", "starting_structure": "a calculated one, made by putting other elements into a structure from the Materials Project or the Crystallography Open Database and relaxing it with the learned potential PET-OMat"}, "ground_state": {"method": "r²SCAN", "program": "our DFT code", "energy_above_hull_meV_per_atom": 21, "magnetic_order": "none"}, "notes_on_the_results": {"notes": ["Aligned by the mean electrostatic potential, HSE06's valence-band top lies 0.25 eV below r²SCAN's, and its conduction-band bottom 0.20 eV above r²SCAN's, whose gap is 1.91 eV with the supercell's settings. Unless it is said below, a deep level stays put while those edges move, so its depth changes by that edge's shift.", "The level (0/−1) isn't given: a further hole may well be held like the one before it, but this method can't show how deeply. At the level (−1/−2) the hole is localised on a single P (one with 3 Ga neighbours). Its energy is taken from the orbital that it empties, in the distorted cell with that orbital filled, since r²SCAN would spread it out, and moves with the valence-band top from r²SCAN to HSE06. It isn't known whether the defect can turn positive.", "At a charge of −2, its nearest P (at first 2.50 Å away) moves about 0.2 Å inwards, and its 3 nearest S (at first 2.54 Å away) move about 0.25 Å inwards. At a charge of −1 the defect has the localised hole. 58% of its orbital is on one P. The P's 3 bonds to Ga, of 2.34 Å, lengthen by 0.02 Å. The P moves 0.34 Å relative to those neighbours.", "At a charge of 0 it or the atoms near it can rearrange, but the best such structure that was found misses being stable by 0.22 eV where it comes nearest: one S atom nearby moves 2.0 Å towards the site, and then has 1 P at 2.16 Å.", "These energies put the crystal 21 meV per atom above its competing phases of other formulas, which is within the functional's error, so it is taken as level with them, which narrows the chemical potentials' range or fixes them.", "At a charge of −1 the defect can capture an electron from the conduction-band bottom, which frees 1.56 eV. The atoms then move, by 3.2 amu^½ Å in mass-weighted distance, and give 0.41 eV to phonons, so the emission peaks at 1.16 eV. By the forces that set off that motion, the phonons' mean energy is 21 meV, and so the Huang–Rhys factor is 19. That makes the band 0.22 eV wide at half its height in the cold, and 0.35 eV at 300 K. The two states' parabolas cross 0.82 eV up, which is the classical barrier to capture without light. Any error in HSE06's gap passes into these energies. Stiff modes rule the phonons' mean energy, so the Huang–Rhys factor is a lower bound. In our tests in GaN, this method's emission peaks were 0.15 to 0.9 eV too low.", "These further numbers aren't settled. By r²SCAN's own states, at +2, +1, 0, −1 and −2, without the trapped one, (0/−1) lies 0.12 eV inside the valence band.", "These numbers aren't settled, and are only for information. With the Fermi level at the valence-band top, the formation energy came out at 2.20 eV or less at a charge of 0. A bound isn't a run's energy, but that of the next charge with a weakly bound carrier added.", "With the Fermi level at the valence-band top, the formation energy is 2.75 eV at a charge of +2 and 2.58 eV at +1. By these runs those charges are never stable, and in a larger cell the defect may not keep them.", "With the Fermi level less than 0.83 eV below the conduction-band bottom its energy is below zero, so it would form until it had pushed the Fermi level back."]}, "run_times": {"this_property": ["Our DFT code, r²SCAN single point (10 atoms, 49 k-points): 6 s on 4 vCPUs (Intel Xeon Platinum 8375C).", "Our DFT code, HSE06 single point with band energies (10 atoms, 49 k-points, bands at 1 k-point): 39 s on 16 vCPUs (AMD EPYC).", "Our DFT code, r²SCAN single point with band energies (10 atoms, 121 k-points, bands at 4 k-points): 23 s on 4 vCPUs (Intel Xeon Platinum 8259CL).", "Our DFT code, r²SCAN DFPT Γ-point phonons, permittivity and Born charges with their ground state (10 atoms, 100 k-points, 675-point k-mesh for the density and further k-points of its own for the field's response): 76 s on 16 vCPUs (Intel Xeon).", "pydefect, finite-size charge corrections, 24 runs: 2 to 4 s each on 4 vCPUs (AMD EPYC), summing to 61 s.", "Its runs, timed or not, include those on the perfect crystal, and any on an element, but not those behind its hull of competing phases."]}}